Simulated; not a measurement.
{"property": "hyperfine couplings of a paramagnetic defect, as ESR and ENDOR would see them", "host": "silicon", "formula": "Si", "defect": "an interstitial Ru", "symbol": "Ru_i", "charge": 1, "spin_S": "1/2", "method": "Every coupling is calculated by DFT, and not measured, in the plane-wave PAW program VASP 6.6.1 (a patched build), with the tensors as in Szász, Hornos, Marsman and Gali (Phys. Rev. B 88, 075202). Each is under its method's name: the screened hybrid HSE06; DD-PBE0, an unscreened hybrid with a share of 1/ε∞ = 0.089 of exact exchange (with ε∞ from HSE06 in our DFT code); the meta-GGA r²SCAN; or the GGA PBEsol. With less exact exchange a trapped carrier tends to spread further. The cell has 216 sites, on r²SCAN's lattice from our DFT code, with the Γ point alone, a cutoff of 400 eV and the PAW files Ru_sv_GW and Si_GW. The starting structure and the spin came from an earlier search over sites, shapes and spins, in r²SCAN and HSE06 in our DFT code. HSE06 relaxed it at that spin, aiming at forces under 0.05 eV/Å. Each method was then made self-consistent at that one structure and spin, from HSE06's orbitals. To show the one k-point's error, which is probably smaller in the hybrids, PBEsol was also run on a 2×2×2 Monkhorst–Pack mesh. The contact term includes VASP's perturbative term for the core's polarisation at Ru, which VASP finds with a GGA's potential in every method. It leaves out the frozen core's polarisation at Si. The calculation is scalar-relativistic, with no spin–orbit coupling, and so has no g shift and no orbital term. It has no vibrations either. Nuclear spins, moments and abundances are from EasySpin's table, after Stone (IAEA INDC(NDS)-0658 and 0650).", "lab_check": "For transition-metal guests' own nuclei, the method missed its check against 28 measured couplings: HSE06's median error in a coupling's size was 39%, with 8 within 30%. DD-PBE0's was 39%, r²SCAN's 51% and PBEsol's 48%. Even the 16 d³ and d⁵ ions of V to Fe, which have little orbital moment, were all too small in size in HSE06, by 30 to 57%. The 5 d⁷ and d⁸ ions of Co, Ni and Cu, whose orbital term is left out, were all too large, by 15 to 216%. For nuclei other than transition-metal guests' own, the method passed its check against 73 measured couplings of 45 centres: HSE06's median error in a coupling's size was 7%, with 65 within 30%. DD-PBE0's was 7%, r²SCAN's 10% and PBEsol's 19%. HSE06's median error in 16 measured quadrupole couplings' sizes was 8%, and 58 of 71 centres had the point group of their source's model. Signs weren't checked, and many of the measured values were read from abstracts or from others' tables. Another 8 measured centres have no finished calculation.", "known_error": "In tests in HSE06 on a few centres, the largest coupling of the atom with the most spin changed by up to 7% in a cell twice as large (5 centres, in SiC, AlN, Si₃N₄ and HfO₂), by up to 3% with a higher cutoff and finer grids (9 centres), and by under 1% when relaxed further (10). In the first two of those tests, weaker couplings changed by up to 11% and 6%. All of those were at the Γ point. For five more centres in smaller cells of InGaZnO₄, In₂O₃ and ZnO, three of them at a mean-value point, the higher cutoff and finer grids changed none by over 4%. In narrower gaps the spin reaches further, and the errors are larger: for Se⁺ in Si, in PBEsol, 512 sites on a mesh changed the nearest Si's coupling by about 20%, and a weaker one by over a factor of two. Each PAW file was tested on a few small radicals or free ions, against all-electron X2C in PySCF in the same functional, with the coupling's operator by our own code. Each isotope below has VASP's error in a for the worst test with s-like spin, and for the worst with pure p or d spin, whose a comes from polarisation alone, where there was such a test. Those errors are percentages of the all-electron HSE06 value, and a positive one lies on the side away from zero. With p or d spin, much of r²SCAN's and PBEsol's difference from HSE06 in a is this error in the core's treatment, so b and the atoms' spins compare the functionals more fairly. The field gradients weren't tested in that way. Quadrupole couplings of B, Zn, Ga, Ge and In may be somewhat off. Searching 47 defects again, with three times the random moves, found a state that was over 0.1 eV lower at 5 of their 154 stable charges (3%), all in oxides.", "definitions": "Couplings are for H = S·A·I, with the state's whole spin S, and include the sign of the isotope's magnetic moment. The isotropic part a is the contact term. The axial part b is half of the dipolar principal value of largest size, so an axial tensor has a + 2b along its axis and a − b across it. At g = 2, 28.0 MHz splits a line by 1 mT. Vzz is the electric field gradient's principal value of largest size, and η is |Vxx − Vyy|/|Vzz|. In the methods other than HSE06, b and Vzz are from the principal values whose axes lie nearest to HSE06's. An atom's spin is the net spin, in electrons, of all the space that is nearer to it than to any other atom, so a vacancy's is shared among its neighbours. The parts by angular momentum are those within its PAW sphere, which misses much of a diffuse orbital and can take in some of a neighbour's. Places are in Å from the defect's middle. They and the axes are in the Cartesian frame of the primitive cell below. A small v is a vacancy.", "notes": ["Another state, with S = 3/2, was relaxed too, and in HSE06 lies 0.14 eV above this one.", "Spin lies in the d shell of Ru. Except in high-spin d⁵ and octahedral d³, the missing orbital term can change its couplings by up to a factor of three, or even their sign.", "The quadrupole coupling of Ru may be somewhat off, through its PAW file."], "structure_in_HSE06": {"in_words": "One Ru lies between the sites, with 10 Si at 2.44 to 2.77 Å.", "atoms_as_element_x_y_z_spin": ["Ru 0.00 0.00 0.00 0.60", "Si -1.39 -1.38 1.45 0.06", "Si 1.42 -1.39 -1.43 0.06", "Si -1.39 1.42 -1.43 0.06", "Si 1.42 1.41 1.44 0.06", "Si 0.02 -2.69 0.01 0.00", "Si -2.70 0.02 0.01 0.00", "Si 0.01 2.72 0.01 0.00", "Si 2.72 0.01 0.01 0.00", "Si 0.01 0.02 -2.75 0.02", "Si 0.02 0.02 2.77 0.02"]}, "spin_on_all_atoms_by_element": {"HSE06": {"Ru": 0.6, "Si": 0.4}, "DD-PBE0": {"Ru": 0.48, "Si": 0.52}, "r²SCAN": {"Ru": 0.53, "Si": 0.47}, "PBEsol": {"Ru": 0.37, "Si": 0.63}, "PBEsol on the mesh": {"Ru": 0.42, "Si": 0.58}}, "isotopes": {"¹⁰¹Ru": {"I": "5/2", "γ/2π_MHz/T": -2.195, "Q_barn": 0.46, "natural_abundance_percent": 17.06, "tests_on_radicals": {"with pure d spin": {"all_electron_a_in_HSE06_MHz": 149, "VASP's_error_percent": {"HSE06": 1, "r²SCAN": 4, "PBEsol": 0}}}}, "²⁹Si": {"I": "1/2", "γ/2π_MHz/T": -8.465, "natural_abundance_percent": 4.6832, "tests_on_radicals": {"with s-like spin": {"all_electron_a_in_HSE06_MHz": -416, "VASP's_error_percent": {"HSE06": 1, "r²SCAN": -5, "PBEsol": 2}}, "with pure p spin": {"all_electron_a_in_HSE06_MHz": -145, "VASP's_error_percent": {"HSE06": 3, "r²SCAN": -15, "PBEsol": 8}}, "VASP's_error_in_b_in_HSE06_percent": -1}}}, "about_the_shells": "No symmetry was imposed on the runs. The approximate point group has those of the crystal's operations that keep the nearby atoms within 0.07 Å (0.2 Å in a flexible network, if its bonds match), and the main spins and their couplings within 15%, in HSE06 or on a mesh if one was run. Spins and tensors are averaged over it, since the supercell and its k-point often have less symmetry than the defect. Where they split like nuclei by more than that, the group found is too low. A shell is the nuclei of one element that lie about as far from the defect's middle and whose principal values match within about 5% of the largest, by symmetry or by chance. Its values are their mean, and its place, neighbours and axis are those of one of them. Only the defect's own atoms, those with the most spin and the most strongly coupled are given, and none that lies nearly as close to the defect's image in the next cell. The values are for one frozen structure, whose spin can be gathered on fewer atoms than ESR finds. A real centre that hops or tunnels between like distortions shows their average, and one on another of the host's sites may differ.", "approximate_point_group": "D2d", "shells": [{"nucleus": "¹⁰¹Ru", "count": 1, "role": "the defect's own and the one with the most spin in HSE06", "place_Å": "0.00 0.00 0.00", "neighbours": "10 Si at 2.44 to 2.77 Å", "spin_on_each_atom": {"HSE06": 0.6, "DD-PBE0": 0.481, "r²SCAN": 0.526, "PBEsol": 0.37, "PBEsol on the mesh": 0.418}, "spin_in_its_sphere_in_HSE06": {"s": 0.002, "d": 0.566}, "isotropic_a_MHz": {"HSE06": 54.7, "DD-PBE0": 38.5, "r²SCAN": 62.8, "PBEsol": 22.5, "PBEsol on the mesh": 24.9}, "core's_part_of_a_in_HSE06_MHz": 15.1, "axial_b_MHz": {"HSE06": -19.5, "DD-PBE0": -16.6, "r²SCAN": -14.8, "PBEsol": -12.5, "PBEsol on the mesh": -14.2}, "principal_values_in_HSE06_MHz": [74.3, 74.3, 15.6], "axis_of_b_in_HSE06": "0.00 0.00 1.00", "quadrupole_coupling_eQVzz/h_MHz": {"HSE06": -81.7, "DD-PBE0": -67.3, "r²SCAN": -61.4, "PBEsol": -48.6, "PBEsol on the mesh": -54.9}, "η_in_HSE06": 0.0}, {"nucleus": "²⁹Si", "count": 4, "place_Å": "-1.39 1.42 -1.43", "from_the_nearest_atom_with_the_most_spin_Å": 2.44, "neighbours": "4 Si at 2.33 to 2.40 Å and 1 Ru at 2.44 Å", "spin_on_each_atom": {"HSE06": 0.057, "DD-PBE0": 0.06, "r²SCAN": 0.065, "PBEsol": 0.06, "PBEsol on the mesh": 0.057}, "spin_in_its_sphere_in_HSE06": {"s": 0.001, "p": 0.025, "d": -0.001}, "isotropic_a_MHz": {"HSE06": -8.82, "DD-PBE0": -6.38, "r²SCAN": -17.8, "PBEsol": -6.75, "PBEsol on the mesh": -6.46}, "axial_b_MHz": {"HSE06": -8.53, "DD-PBE0": -8.49, "r²SCAN": -8.93, "PBEsol": -7.61, "PBEsol on the mesh": -7.42}, "principal_values_in_HSE06_MHz": [-25.9, -0.67, 0.1], "axis_of_b_in_HSE06": "-0.39 0.39 0.84"}, {"nucleus": "²⁹Si", "count": 4, "place_Å": "1.38 1.38 -4.09", "from_the_nearest_atom_with_the_most_spin_Å": 4.53, "neighbours": "4 Si at 2.35 to 2.36 Å", "spin_on_each_atom": {"HSE06": 0.017, "DD-PBE0": 0.018, "r²SCAN": 0.018, "PBEsol": 0.017, "PBEsol on the mesh": 0.018}, "spin_in_its_sphere_in_HSE06": {"s": 0.002, "p": 0.007}, "isotropic_a_MHz": {"HSE06": -18.9, "DD-PBE0": -18.2, "r²SCAN": -20.2, "PBEsol": -17.7, "PBEsol on the mesh": -20.3}, "axial_b_MHz": {"HSE06": -2.22, "DD-PBE0": -2.26, "r²SCAN": -2.25, "PBEsol": -2.06, "PBEsol on the mesh": -2.05}, "principal_values_in_HSE06_MHz": [-23.4, -17.0, -16.4], "axis_of_b_in_HSE06": "-0.53 -0.53 0.66"}, {"nucleus": "²⁹Si", "count": 2, "caution": "Some of these results are doubtful; see the notes after them.", "place_Å": "0.02 0.02 2.77", "from_the_nearest_atom_with_the_most_spin_Å": 2.77, "neighbours": "4 Si at 2.35 to 2.38 Å and 1 Ru at 2.77 Å", "spin_on_each_atom": {"HSE06": 0.015, "DD-PBE0": 0.023, "r²SCAN": 0.015, "PBEsol": 0.027, "PBEsol on the mesh": 0.029}, "spin_in_its_sphere_in_HSE06": {"p": -0.003, "d": 0.006}, "isotropic_a_MHz": {"HSE06": -6.44, "DD-PBE0": -2.8, "r²SCAN": -0.94, "PBEsol": -0.81, "PBEsol on the mesh": -8.84}, "axial_b_MHz": {"HSE06": -1.55, "DD-PBE0": -2.21, "r²SCAN": -1.97, "PBEsol": -2.45, "PBEsol on the mesh": -2.32}, "principal_values_in_HSE06_MHz": [-9.53, -5.19, -4.59], "axis_of_b_in_HSE06": "0.00 0.00 1.00", "notes_on_the_results": {"caution": ["Between the one k-point and the mesh, PBEsol differs by over a third in this shell's largest hyperfine coupling, so every method is rough there."]}}, {"nucleus": "²⁹Si", "count": 4, "place_Å": "-4.08 4.11 -1.35", "from_the_nearest_atom_with_the_most_spin_Å": 5.95, "neighbours": "4 Si at 2.35 Å", "spin_on_each_atom": {"HSE06": 0.005, "DD-PBE0": 0.006, "r²SCAN": 0.007, "PBEsol": 0.007, "PBEsol on the mesh": 0.006}, "spin_in_its_sphere_in_HSE06": {"p": 0.002}, "isotropic_a_MHz": {"HSE06": -4.35, "DD-PBE0": -5.21, "r²SCAN": -6.24, "PBEsol": -6.44, "PBEsol on the mesh": -5.69}, "axial_b_MHz": {"HSE06": -0.68, "DD-PBE0": -0.79, "r²SCAN": -0.86, "PBEsol": -0.87, "PBEsol on the mesh": -0.78}, "principal_values_in_HSE06_MHz": [-5.72, -3.72, -3.62], "axis_of_b_in_HSE06": "-0.56 0.56 0.60"}, {"nucleus": "²⁹Si", "count": 8, "place_Å": "1.38 4.08 -1.36", "from_the_nearest_atom_with_the_most_spin_Å": 4.51, "neighbours": "4 Si at 2.35 to 2.37 Å", "spin_on_each_atom": {"HSE06": 0.002, "DD-PBE0": 0.003, "r²SCAN": 0.003, "PBEsol": 0.004, "PBEsol on the mesh": 0.004}, "isotropic_a_MHz": {"HSE06": -4.66, "DD-PBE0": -4.41, "r²SCAN": -5.24, "PBEsol": -4.61, "PBEsol on the mesh": -5.47}, "axial_b_MHz": {"HSE06": -0.31, "DD-PBE0": -0.41, "r²SCAN": -0.42, "PBEsol": -0.49, "PBEsol on the mesh": -0.46}, "principal_values_in_HSE06_MHz": [-5.28, -4.52, -4.18], "axis_of_b_in_HSE06": "0.76 0.44 -0.47"}, {"nucleus": "²⁹Si", "count": 4, "place_Å": "2.77 2.78 2.77", "from_the_nearest_atom_with_the_most_spin_Å": 4.8, "neighbours": "4 Si at 2.33 to 2.36 Å", "spin_on_each_atom": {"HSE06": 0.0, "DD-PBE0": 0.002, "r²SCAN": 0.0, "PBEsol": 0.003, "PBEsol on the mesh": 0.003}, "spin_in_its_sphere_in_HSE06": {"p": -0.002, "d": 0.001}, "isotropic_a_MHz": {"HSE06": 4.35, "DD-PBE0": 3.84, "r²SCAN": 4.23, "PBEsol": 3.29, "PBEsol on the mesh": 2.81}, "axial_b_MHz": {"HSE06": 0.18, "DD-PBE0": 0.16, "r²SCAN": 0.2, "PBEsol": 0.13, "PBEsol on the mesh": 0.15}, "principal_values_in_HSE06_MHz": [4.71, 4.24, 4.11], "axis_of_b_in_HSE06": "0.55 0.55 0.62"}, {"nucleus": "²⁹Si", "count": 8, "place_Å": "2.74 0.02 5.46", "from_the_nearest_atom_with_the_most_spin_Å": 6.11, "neighbours": "4 Si at 2.36 Å", "spin_on_each_atom": {"HSE06": 0.004, "DD-PBE0": 0.005, "r²SCAN": 0.005, "PBEsol": 0.006, "PBEsol on the mesh": 0.005}, "spin_in_its_sphere_in_HSE06": {"p": 0.002}, "isotropic_a_MHz": {"HSE06": -1.44, "DD-PBE0": -1.44, "r²SCAN": -1.95, "PBEsol": -1.62, "PBEsol on the mesh": -3.28}, "axial_b_MHz": {"HSE06": -0.57, "DD-PBE0": -0.74, "r²SCAN": -0.75, "PBEsol": -0.91, "PBEsol on the mesh": -0.67}, "principal_values_in_HSE06_MHz": [-2.59, -0.92, -0.82], "axis_of_b_in_HSE06": "0.56 0.30 0.77"}], "agreement_between_methods": {"about": "Each is against HSE06. The overlap is 1 − Σ|s − s′|/Σ(|s| + |s′|) over all atoms, and is 1 where their spins are the same. The counts and the mean are over the shells above that have a principal value of 5 MHz or more in HSE06, and the mean is of the changes' sizes, in the principal value whose axis lies nearest to that of HSE06's largest.", "DD-PBE0": {"overlap_of_the_atoms'_spins": 0.89, "shells_with_the_same_sign_of_a": "6 of 6", "same_strongest_shell": true, "mean_change_in_the_largest_principal_value_percent": 14}, "r²SCAN": {"overlap_of_the_atoms'_spins": 0.92, "shells_with_the_same_sign_of_a": "6 of 6", "same_strongest_shell": true, "mean_change_in_the_largest_principal_value_percent": 25}, "PBEsol": {"overlap_of_the_atoms'_spins": 0.78, "shells_with_the_same_sign_of_a": "6 of 6", "same_strongest_shell": true, "mean_change_in_the_largest_principal_value_percent": 27}}, "host_crystal": {"space_group": "Fd-3m", "primitive_cell_Å": ["0.0000 2.7221 -2.7221", "-2.7221 -2.7221 0.0000", "0.0000 2.7221 2.7221"], "supercell_matrix": [[-3, -6, -3], [-3, 0, 3], [-3, 0, -3]], "nearest_image_Å": 16.3}, "run_times": ["a rough start in PBEsol or PBEsol+U, an HSE06 relaxation, and the couplings in HSE06 and then in the three other methods, and in PBEsol on a mesh, in VASP (217 atoms): 19,075 s on 32 vCPUs (AMD EPYC).", "a rough start in PBEsol or PBEsol+U and an HSE06 relaxation of the other state, in VASP (217 atoms): 8,859 s on 32 vCPUs (Intel Xeon)."]}